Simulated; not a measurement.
{"formula": "Ta2Nb2C3", "space_group": "C2/m", "property": "optical response and colour of a metal", "method": {"name": "r²SCAN", "program": "dft", "known_error": "In our tests on 21 metals, its reflectance near 633 nm missed the measured one by 4 percentage points in the median, but by 19 to 28 in copper, TiN and AuAl₂, and in an earlier test by 38 in VN."}, "notes": ["The spectrum is that of independent particles, without local fields or spin–orbit coupling. The free electrons' damping isn't calculated, but taken as 0.1 eV. The transitions between bands are smeared by 0.1 eV, and their lifetimes, which would smooth peaks and dips, are left out.", "A reflectance is a flat surface's at normal incidence, and the colour is that of its mirror reflection in daylight. They and ε are means over polarisations. The film is free-standing and has that mean ε, and the sunlight is AM1.5G. The sphere is far smaller than the wavelength, and a value for a range is a mean over photon energy.", "The lowest plasmon is taken as the first energy at which ε₁ rises through zero with an ε₂ under 2, or under 5 if that zero is sharp. The strongest peak of energy loss can lie far higher. Over 8 eV ε₁ often grazes zero, so the plasmon can be many eV wide, and another zero could have counted. Its energy hasn't been tested against measurement."], "structure": {"cell": {"a": 10.385, "b": 3.136, "c": 5.44, "beta": 100.01}, "sites": [["Ta", "4i", 0.3739, 0, 0.1174], ["Nb", "4i", 0.1302, 0, 0.372], ["C", "2a", 0, 0, 0], ["C", "4i", 0.2521, 0, 0.7546]], "relaxed_in": "r²SCAN", "starting_structure": "a calculated one from the Alexandria database"}, "values": {"unscreened_plasma_energy_of_free_electrons_eV": 4.27, "least_unscreened_plasma_energy_over_polarisations_eV": 4.04, "polarisation_of_plasmon_and_onset": "in the direction in which the crystal conducts best", "lowest_plasmon_eV": 23.48, "interband_onset_eV": null, "reflectance_percent": {"450 nm": 52, "550 nm": 50, "633 nm": 51, "650 nm": 52}, "permittivity_at_633_nm": {"ε1": 5.8, "ε2": 22}, "interband_ε2": {"0.5 eV": 28, "0.75 eV": 31, "1 eV": 32, "1.25 eV": 31, "1.5 eV": 25, "2 eV": 21, "3 eV": 18, "5 eV": 12}, "colour_CIELAB": {"L*": 76, "a*": 1, "b*": -1, "C*": 1}, "sunlight_absorbed_by_an_opaque_piece_percent": 45, "daylight_through_a_10_nm_film_percent": 21, "width_of_hyperbolic_range_eV": 0.0, "absorption_of_a_small_sphere_in_water_um2_per_um3": {"400 to 700 nm": 11, "700 to 1350 nm": 4.7}, "mean_interband_ε2_from_800_to_2500_nm": 30}, "ground_state": {"method": "r²SCAN", "program": "dft", "energy_above_hull_meV_per_atom": 8, "magnetic_order": "none"}, "notes_on_the_results": {"notes": ["The free electrons' plasma energy is 4.27 eV (4.5 along b, 4.3 at 11° from c and 4.0 at 21° from a). The plasmon is given for light polarised in the direction in which the crystal conducts best. That polarisation's ε₁ first rises through zero at 0.71 eV, but with an ε₂ of 33 that is too damped to count as a plasmon. The lowest zero that is sharp, or has little loss, is the plasmon at 23.48 eV.", "For light polarised in the direction in which the crystal conducts best, the ε₂ of the transitions between bands is already over 1 at 0.3 eV, the lowest energy that is looked at, so no onset is given. A clear window, in which it stays under 1 just above the plasmon, is looked for only where the plasmon lies under 5 eV.", "At 633 nm, depending on the polarisation, the reflectance runs from 49 to 54%, a contrast of 5 points.", "The absorption of a small sphere of it in water has no strong, clear peak between 0.5 and 5 eV, but rises to 41 μm² per μm³ by 5 eV. The sphere's plasmon needs ε₁ near −3.5 and a small ε₂.", "From 2.82 eV to 4.08 eV, ε₁ is negative for one polarisation and positive for another, and that is the widest of several such stretches. But to count as hyperbolic it has to be larger in size than ε₂ in both, and no such range is 0.05 eV wide. Within that stretch it comes nearest at 3.08 eV, where ε is −4.0 + 19i along b and 3.8 + 18i at 4° from c."]}, "run_times": {"this_property": ["r²SCAN single point with independent-particle optics (7 atoms, 756 k-points, 49 empty bands): 54 min on 4 vCPUs (AMD EPYC)."]}}